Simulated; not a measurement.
{"formula": "CsMo3Se3", "space_group": "P6_3/m", "property": "phonon-limited electrical resistivity", "method": {"name": "An attempt at harmonic phonons and their coupling to the electrons by linear response in r²SCAN, without spin–orbit coupling", "program": "dft", "known_error": "In our tests it gave 0.35 to 1.6 times the measured resistivities of 37 compounds, and typically 0.85 times."}, "notes": ["The run wasn't on the structure given, but on the one to which it relaxes again in r²SCAN without dispersion forces."], "caution": "The crystal's structure or ground state is in some doubt; see the notes after the results.", "structure": {"cell": {"a": 9.565, "c": 4.482}, "sites": [["Cs", "2c", "1/3", "2/3", 0.25], ["Mo", "6h", 0.0244, 0.1698, 0.25], ["Se", "6h", 0.3395, 0.2891, 0.25]], "relaxed_in": "r²SCAN+rVV10", "starting_structure": "a calculated one from the Materials Project"}, "values": {"resistivity_300K_microohm_cm": null}, "ground_state": {"method": "r²SCAN+rVV10", "program": "dft", "energy_above_hull_meV_per_atom": 0, "magnetic_order": "none"}, "notes_on_the_results": {"notes": ["No value is given. On its mesh of k-points, and without spin–orbit coupling, r²SCAN gives it a gap of about 0.6 eV, so the linear response wasn't started. The crystal may be a semiconductor, or a semimetal whose small pockets that mesh misses.", "The remaining notes are on the crystal's structure and ground state.", "The ground state's bands, in r²SCAN+rVV10, touch or overlap only slightly, and that functional can close a real gap."]}, "run_times": {"this_property": ["r²SCAN single point, 2 runs (14 atoms): 11 s (45 k-points) and 26 s (160 k-points) on 4 vCPUs (Intel Xeon).", "r²SCAN single point (14 atoms, 275 k-points): 9 s on 16 vCPUs (Intel Xeon).", "r²SCAN relaxation (14 atoms, 45 k-points, 5 steps): 23 s on 4 vCPUs (Intel Xeon).", "r²SCAN relaxation (14 atoms, 63 k-points, 2 steps): 5 s on 16 vCPUs (AMD EPYC).", "Together these used 7.7 vCPU-minutes."]}}